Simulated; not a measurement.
{"formula": "La2Rh2Ge", "space_group": "C2/c", "property": "optical response and colour of a metal", "method": {"name": "r²SCAN", "program": "dft", "known_error": "In our tests on 21 metals, its reflectance near 633 nm missed the measured one by 4 percentage points in the median, but by 19 to 28 in copper, TiN and AuAl₂, and in an earlier test by 38 in VN."}, "notes": ["The spectrum is that of independent particles, without local fields or spin–orbit coupling. The free electrons' damping isn't calculated, but taken as 0.1 eV. The transitions between bands are smeared by 0.1 eV, and their lifetimes, which would smooth peaks and dips, are left out.", "A reflectance is a flat surface's at normal incidence, and the colour is that of its mirror reflection in daylight. They and ε are means over polarisations. The film is free-standing and has that mean ε, and the sunlight is AM1.5G. The sphere is far smaller than the wavelength, and a value for a range is a mean over photon energy.", "r²SCAN misplaces the f levels of La, so the transitions from or to them are unreliable.", "The lowest plasmon is taken as the first energy at which ε₁ rises through zero with an ε₂ under 2, or under 5 if that zero is sharp. The strongest peak of energy loss can lie far higher. Over 8 eV ε₁ often grazes zero, so the plasmon can be many eV wide, and another zero could have counted. Its energy hasn't been tested against measurement."], "structure": {"cell": {"a": 10.1, "b": 5.599, "c": 7.996, "beta": 104.91}, "sites": [["La", "8f", 0.1476, 0.1541, 0.1483], ["Rh", "8f", 0.1293, 0.3709, 0.5039], ["Ge", "4e", 0, 0.6397, 0.25]], "relaxed_in": "r²SCAN", "starting_structure": "a calculated one from the Alexandria database"}, "values": {"unscreened_plasma_energy_of_free_electrons_eV": 2.54, "least_unscreened_plasma_energy_over_polarisations_eV": 2.31, "polarisation_of_plasmon_and_onset": "in the direction in which the crystal conducts best", "lowest_plasmon_eV": 12.14, "interband_onset_eV": null, "reflectance_percent": {"450 nm": 50, "550 nm": 49, "633 nm": 52, "650 nm": 52}, "permittivity_at_633_nm": {"ε1": 4.1, "ε2": 20}, "interband_ε2": {"0.5 eV": 50, "0.75 eV": 36, "1 eV": 33, "1.25 eV": 26, "1.5 eV": 22, "2 eV": 20, "3 eV": 18, "5 eV": 8.7}, "colour_CIELAB": {"L*": 76, "a*": 2, "b*": 0, "C*": 2}, "sunlight_absorbed_by_an_opaque_piece_percent": 46, "daylight_through_a_10_nm_film_percent": 24, "width_of_hyperbolic_range_eV": 0.0, "absorption_of_a_small_sphere_in_water_um2_per_um3": {"400 to 700 nm": 13, "700 to 1350 nm": 4.8}, "mean_interband_ε2_from_800_to_2500_nm": 32}, "ground_state": {"method": "r²SCAN", "program": "dft", "energy_above_hull_meV_per_atom": 40, "magnetic_order": "none"}, "notes_on_the_results": {"notes": ["The free electrons' plasma energy is 2.54 eV (2.9 nearly perpendicular to the ab plane, 2.3 at 6° from a and 2.3 along b). The plasmon is given for light polarised in the direction in which the crystal conducts best. That polarisation's ε₁ first rises through zero at 1.58 eV, but with an ε₂ of 23 that is too damped to count as a plasmon. The lowest zero that is sharp, or has little loss, is the plasmon at 12.14 eV.", "For light polarised in the direction in which the crystal conducts best, the ε₂ of the transitions between bands is already over 1 at 0.3 eV, the lowest energy that is looked at, so no onset is given. A clear window, in which it stays under 1 just above the plasmon, is looked for only where the plasmon lies under 5 eV.", "At 633 nm, by axis, ε is −0.90 + 17i at 12° from c, 6.4 + 20i along b and 6.7 + 24i at 27° from a. Depending on the polarisation, the reflectance runs from 50 to 53%, a contrast of 3 points.", "The absorption of a small sphere of it in water has no strong, clear peak between 0.5 and 5 eV, but rises to 62 μm² per μm³ by 5 eV. The sphere's plasmon needs ε₁ near −3.5 and a small ε₂.", "From 0.47 eV to 2.02 eV, ε₁ is negative for one polarisation and positive for another, and that is the widest of several such stretches. But to count as hyperbolic it has to be larger in size than ε₂ in both, and no such range is 0.05 eV wide. Within that stretch it comes nearest at 0.61 eV, where ε is −25 + 63i nearly perpendicular to the ab plane and 12 + 31i along b."]}, "run_times": {"this_property": ["r²SCAN single point with independent-particle optics (10 atoms, 300 k-points, 150-point k-mesh for the optics, 202 bands, k·p interpolation between the k-points): 55 s on 16 vCPUs (AMD EPYC)."]}}